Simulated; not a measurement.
{"formula": "Sr4Sn3O10", "space_group": "I4/mmm", "property": "barrier to an ion's migration", "of": {"ion": "O", "charge": -2, "mechanism": "interstitial", "path": "the easiest"}, "method": {"name": "a search for hops in the learned potential PET-MAD, which gave no path to be calculated in r²SCAN", "program": "UPET 0.3.1 and ASE 3.30", "known_error": "For insulators' own interstitials we have compared only four barriers with measurements, and plain r²SCAN was 0.2 to 0.4 eV too low for F in three fluorites, and 0.06 for Ag in AgBr."}, "notes": ["Within one search, any second potential only recalculates the energies, with no atom moved, and its figures aren't given here.", "The values leave out spin–orbit coupling.", "The remaining notes are on the crystal's structure and ground state.", "The gap in r²SCAN is typically 20 to 30% too narrow, by our tests."], "values": {"barrier_eV": null}, "structure": {"cell": {"a": 4.063, "c": 28.78}, "sites": [["Sr", "4e", 0, 0, 0.2963], ["Sr", "4e", 0, 0, 0.4304], ["Sn", "2a", 0, 0, 0], ["Sn", "4e", 0, 0, 0.1416], ["O", "4c", 0, 0.5, 0], ["O", "4e", 0, 0, 0.0706], ["O", "4e", 0, 0, 0.2126], ["O", "8g", 0, 0.5, 0.14]], "relaxed_in": "r²SCAN", "starting_structure": "a calculated one from the Open Quantum Materials Database"}, "ground_state": {"method": "r²SCAN", "program": "dft", "energy_above_hull_meV_per_atom": 20, "magnetic_order": "none"}, "notes_on_the_results": {"notes": ["No barrier is given, since the perfect crystal is unstable in the learned potential PET-MAD: relaxed from small random shifts, its atoms end up to 0.4 Å from their sites, and its energy falls by 11 meV per atom, which is too far for the search to follow hops between those sites. That rests on structures that the potential relaxed and DFT didn't."]}, "run_times": {"this_property": ["The learned potential PET-MAD, relaxations and nudged elastic bands for an interstitial's hops, unfinished (69 atoms): 32 s on 16 vCPUs (Intel Xeon)."]}}